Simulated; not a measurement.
{"formula": "C4H6N2O7SSr", "space_group": "P-1", "property": "relaxed structure and formation energy", "method": {"name": "r²SCAN+rVV10", "program": "dft", "known_error": "On molecular and organic crystals with hydrogen in our tests, none with a Hubbard U, it put 14 formation energies 0.1 eV per atom below their measured enthalpies, and made volumes 5% too small, on average. Its competing phases and elements may have used one too. Put on one zero, their energies agreed within 0.13 meV per atom in nine of ten, but about one magnetic run in fifty ended in another state."}, "notes": ["A learned potential took the relaxation's first steps, and DFT finished it. No distortion of lower symmetry was looked for, except any that an order of spins or orbitals brings, so the crystal may be unstable against one.", "The hull is built from a list of measured and predicted phases of these elements, in the same method. Most of those were relaxed by a learned potential and then loosely by DFT, which in a few left the potential's cell as it was.", "The formation energy leaves out zero-point energy, which matters with so much hydrogen.", "An organic compound can lie far above the hull and still keep, since its bonds change only over high barriers.", "The groups are judged by their atoms' distances, and leave out bonds to metals.", "A label such as C1 counts that element's sites, in the structure's order.", "Our list of phases has no other structure of this formula, so none was compared.", "The gap in r²SCAN+rVV10 is typically 20 to 30% too narrow, by our tests."], "structure": {"cell": {"a": 7.001, "b": 8.927, "c": 9.056, "alpha": 118.28, "beta": 109.64, "gamma": 93.28}, "sites": [["Sr", "2i", 0.1969, 0.3385, 0.4006], ["C", "2i", 0.0839, 0.8989, 0.2877], ["C", "2i", 0.2287, 0.9931, 0.488], ["C", "2i", 0.2806, 0.7271, 0.5289], ["C", "2i", 0.3258, 0.9194, 0.5929], ["O", "2i", 0.0214, 0.9947, 0.2243], ["O", "2i", 0.0328, 0.605, 0.8583], ["O", "2i", 0.0418, 0.7339, 0.1978], ["O", "2i", 0.1107, 0.66, 0.518], ["O", "2i", 0.2963, 0.1719, 0.1151], ["O", "2i", 0.3777, 0.5443, 0.7644], ["O", "2i", 0.4133, 0.6455, 0.4909], ["N", "2i", 0.2912, 0.1676, 0.5837], ["N", "2i", 0.4609, 0.0392, 0.7632], ["H", "2i", -0.0017, 0.4795, 0.8142], ["H", "2i", 0.0307, 0.6606, 0.9812], ["H", "2i", 0.1805, 0.1144, 0.9906], ["H", "2i", 0.275, 0.5871, 0.8141], ["H", "2i", 0.3574, 0.0786, 0.1213], ["H", "2i", 0.4929, 0.647, 0.8182], ["S", "2i", 0.4596, 0.234, 0.789]], "relaxed_in": "r²SCAN+rVV10", "before_relaxation": {"source": "a calculated one from the Materials Cloud three-dimensional crystals database, as copied in the data set Massive Atomic Diversity", "space_group": "P-1", "cell": {"a": 7.022, "b": 8.896, "c": 9.024, "alpha": 117.44, "beta": 110.46, "gamma": 92.97}, "sites": [["Sr", "2i", 0.1966, 0.3408, 0.401], ["C", "2i", 0.0837, 0.8976, 0.281], ["C", "2i", 0.2265, 0.9902, 0.482], ["C", "2i", 0.2794, 0.7251, 0.5274], ["C", "2i", 0.3239, 0.916, 0.5891], ["O", "2i", 0.0149, 0.993, 0.2159], ["O", "2i", 0.0415, 0.5975, 0.8563], ["O", "2i", 0.0493, 0.7328, 0.1905], ["O", "2i", 0.1102, 0.6591, 0.5188], ["O", "2i", 0.3028, 0.1788, 0.1206], ["O", "2i", 0.3802, 0.5387, 0.7657], ["O", "2i", 0.4116, 0.6425, 0.4888], ["N", "2i", 0.2881, 0.1642, 0.5773], ["N", "2i", 0.4588, 0.0349, 0.7601], ["H", "2i", 0.0004, 0.4714, 0.815], ["H", "2i", 0.0407, 0.6574, 0.9818], ["H", "2i", 0.1829, 0.117, 0.9936], ["H", "2i", 0.274, 0.5794, 0.8141], ["H", "2i", 0.3687, 0.0865, 0.1318], ["H", "2i", 0.4948, 0.6437, 0.8183], ["S", "2i", 0.4567, 0.2297, 0.7842]]}}, "values": {"formation_energy_eV_per_atom": -1.06, "energy_above_hull_meV_per_atom": 139, "cohesive_energy_eV_per_atom": 4.84, "band_gap_eV": 3.41, "gap_is_direct": false, "least_direct_gap_eV": 3.44, "density_g_per_cm3": 2.3, "volume_Å3_per_atom": 10.79, "magnetic_order": "none", "covalent_groups_of_non_metals_per_formula_unit": {"C4N2O4S": 1, "H2O": 3}, "dimensions_of_bonding": 2, "is_polar": false, "nearest_neighbours_Å": {"O–H": 0.97, "C–O": 1.25, "C–N": 1.33, "N–S": 1.61, "Sr–O": 2.5}, "neighbours": {"Sr": "8 O at 2.50 to 2.73 Å and 1 N at 2.70 Å", "C1 and C3": "2 O at 1.25 to 1.26 Å (125 to 126° apart) and 1 C at 1.50 Å", "C2 and C4": "1 N at 1.33 Å and 2 C at 1.42 to 1.50 Å", "O1": "1 C at 1.26 Å and 1 Sr at 2.66 Å", "O2, O5 and O6": "2 H at 0.97 to 0.99 Å (103 to 107° apart) and 1 Sr at 2.65 to 2.66 Å", "O3": "1 C at 1.25 Å", "O4 and O7": "1 C at 1.25 Å and 2 Sr at 2.50 to 2.73 Å", "N1": "1 C at 1.33 Å, 1 S at 1.61 Å (C–N–S 109°) and 1 Sr at 2.70 Å", "N2": "1 C at 1.33 Å and 1 S at 1.64 Å (C–N–S 108°)", "H1, H4 and H6": "1 O at 0.98 Å, facing 1 O at 1.83 to 1.87 Å (O–H···O 164 to 172°)", "H2 and H3": "1 O at 0.99 Å, facing 1 O at 1.71 to 1.72 Å (O–H···O 172 to 177°)", "H5": "1 O at 0.97 Å, facing 1 N at 2.03 Å (O–H···N 158°)", "S": "2 N at 1.61 and 1.64 Å (98° apart)"}, "shortest_distances_of_other_pairs_Å": {"Sr–C": 3.04}, "lowest_mixture_of_other_formulas": [{"formula": "NH4HCO3", "space_group": "Pccn", "share_of_atoms": 0.318, "formation_energy_eV_per_atom": -0.965, "structure_is_from": "the Materials Project"}, {"formula": "(NH4)2SO4", "space_group": "Pna2_1", "share_of_atoms": 0.238, "formation_energy_eV_per_atom": -0.92, "structure_is_from": "the Materials Project"}, {"formula": "SrSO4", "space_group": "Pnma", "share_of_atoms": 0.191, "formation_energy_eV_per_atom": -2.486, "structure_is_from": "the Materials Project"}, {"formula": "C", "share_of_atoms": 0.143}, {"formula": "SrCO3", "space_group": "Pnma", "share_of_atoms": 0.079, "formation_energy_eV_per_atom": -2.512, "structure_is_from": "the Materials Project"}, {"formula": "N2", "space_group": "P4_2/mnm", "share_of_atoms": 0.032, "formation_energy_eV_per_atom": -0.047, "structure_is_from": "the Materials Project"}], "energy_above_that_mixture_meV_per_atom": 139}, "notes_on_the_results": {"notes": ["Through its 8 O and 1 N, Sr shares edges with 2 Sr. That count leaves out C and S.", "The strongest bonds, judged by their lengths, form layers, and the shortest contact between those is O–H at 1.71 Å. Between atoms other than H it is O–O at 2.70 Å.", "The formation energy is relative to fcc Sr (ferromagnetic in r²SCAN+rVV10, unlike the real metal; the moments lower that metal by about 8 meV per Sr atom), graphite, O₂ molecules, N₂ molecules, H₂ molecules and orthorhombic S₈.", "No moments survive from a start with parallel spins.", "The band gap is indirect, from the zone-boundary point k = (0, 0, 0.5) to a point near k = (0.18, −0.4, 0.3). The least direct gap lies at Γ. Here k is in the reciprocal axes of the conventional cell."]}, "run_times": {"relaxation_and_ground_state": ["The learned potential PET-MAD, first guess at the structure, which DFT may not use (42 atoms): 54 s on 4 vCPUs (AMD EPYC).", "r²SCAN+rVV10 single point (42 atoms, 24 k-points, spin-polarised): 16 s on 16 vCPUs (AMD EPYC).", "r²SCAN+rVV10 relaxation, 2 runs (42 atoms): 24 s (96 k-points, 2 steps) and 37 s (24 k-points, 12 steps) on 16 vCPUs (AMD EPYC).", "r²SCAN+rVV10 single point with band energies, 2 runs (42 atoms, 24 k-points): 16 s (bands at 53 k-points) and 26 s (bands at 106 k-points) on 16 vCPUs (AMD EPYC).", "Together these used 35 vCPU-minutes."]}}